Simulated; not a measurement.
{"formula": "CeSn3", "space_group": "Pm-3m", "property": "a calculation that gave no result", "of": "relaxed structure and ground state", "method": {"name": "SCAN", "program": "VASP 6.6.1", "in_general": "The crystal is relaxed with density functional theory in VASP, a plane-wave PAW code, using SCAN, a meta-GGA functional, with spin. DFT starts from a learned potential's guess (PET-MAD or PET-OMat) where that lies near the starting structure, and from the starting structure too where the guess goes far. A few collinear magnetic orders are tried wherever a moment survives, and the relaxation keeps the starting symmetry unless such an order lowers it. All this is at 0 K, for perfectly ordered crystals, without zero-point energy, spin–orbit coupling, a Hubbard U or long-range dispersion forces. VASP gives the energies, forces and stresses, and our own optimiser moves the atoms and the cell, with the stress corrected for the finite cutoff."}, "notes": ["Its times may leave out other runs that it had begun."], "structure": {"relaxed_in": null, "starting_structure": "a measured one from the Crystallography Open Database", "before_relaxation": {"space_group": "Pm-3m", "cell": {"a": 4.711}, "sites": [["Ce", "1a", 0, 0, 0], ["Sn", "3c", 0, 0.5, 0.5]]}}, "notes_on_the_results": {"notes": ["The electrons did not reach self-consistency."]}, "run_times": {"this_calculation": ["VASP, SCAN single point, with its SCF unconverged, 2 runs (4 atoms, 54 k-points, spin-polarised, light settings): 42 to 47 min each on 4 vCPUs (AMD EPYC).", "VASP, check of an input that wasn't run, unfinished: 3 s on 4 vCPUs (AMD EPYC).", "Together these used 6.0 vCPU-hours."]}}